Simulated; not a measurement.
{"material": "Pm-3m SrHg(110) on Immm V₃B₄(110)", "family": "joints between two conductors", "design": {"substrate": "V3B4", "film": "SrHg", "fit": 1}, "method": "One abrupt interface between two stoichiometric slabs in vacuum, at 0 K, with the film strained to the substrate. Indices are on the axes of each space group's standard setting. Each crystal was relaxed beforehand in r²SCAN+rVV10 in VASP. The learned potential PET-MAD ranked its faces and endings, and with D3 chose the arrangement, and but for magnetic metals and some other magnets set the film's thinning and inner displacements and each slab's far face, which DFT holds as they are. r²SCAN+rVV10 in our DFT code (PAW, 480 eV, dipole correction) relaxed up to 6 Å on each side of the interface, and the same atoms of each slab alone, for up to three pairs of endings. The values are those of the pair with the highest work of separation less the cost of its two cuts, which is the potential's less what the bare slabs gain in DFT.", "check_against_measurements": {"summary": "The works were compared with published values for 30 pairs. The 6 pairs of solid elements, whose values rest on estimated surface energies, were 0.27 J/m² off (root mean square), but the 24 of a metal on a carbide, nitride or boride, mostly measured as liquid drops and then raised by 28% (the median by which the solid metals' calculated surface energies exceed their liquids' measured surface tensions), were 1.3 J/m² too high on average, and their differences hardly beat predicting none (1.15 against 1.26 J/m²). The work functions of 41 faces, nearly all of elements, were 0.31 eV off, and 0.11 eV too low on average. Works between other compounds, and the distance, are unchecked. About a fifth of the library was added after this comparison: most of its magnets, ordered alloys and semimetals, every crystal of over 24 atoms, and those with Pr, Nd or a noble gas.", "properties": {"work of separation": {"bar": "missed, with an error in a change of 1.18 J/m², against a bar of 0.45 and 1.44 for predicting no change", "least_change_taken_as_resolved": "1.45 J/m²"}, "contact potential": {"bar": "missed, with an error in a change of 0.41 eV, against a bar of 0.30 and 0.82 for predicting no change", "least_change_taken_as_resolved": "0.45 eV"}}}, "warnings": ["Nothing tests how far the two crystals would react in time, or whether this interface could be grown. Other faces, endings or oxygen contents can give very different values."], "caution": "Some of these results are doubtful; see the notes after them.", "substrate": {"formula": "V3B4", "space_group": "Immm", "lattice_lengths_A": [2.967, 3.022, 13.148], "face": "(110)", "cells_in_the_ending": 1, "outer_planes_before_relaxing": "V₂B₂, VB₂ at 1.1 Å, V₂B₂ at 2.1 Å", "on_the_relaxed_bare_face": "each element's outermost atom lies at a depth of 0.0 Å for B and 0.1 Å for V", "bare_work_function_eV": 4.84}, "film": {"formula": "SrHg", "space_group": "Pm-3m", "lattice_lengths_A": [3.949, 3.949, 3.949], "face": "(110)", "cells_in_the_ending": 1, "outer_planes_before_relaxing": "SrHg, SrHg at 2.8 Å", "on_the_relaxed_bare_face": "each element's outermost atom lies at a depth of 0.0 Å for Sr and 0.3 Å for Hg", "note": "The lattice lengths are the unstrained crystal's, and the bare levels the strained film's.", "bare_work_function_eV": 2.91}, "fit": "5 cells of SrHg(110) on 4 of V₃B₄(110), with [1-11] along [1-11], in 111.4 Å² and 190 atoms; the film is strained by +2.4% and −1.4% in the plane and −0.4% along its normal", "values": {"work_of_separation_J_per_m2": 2.17, "shortest_distance_across_A": 2.37, "contact_potential_eV": -1.94}, "standard_errors": {}, "definitions": {"work_of_separation_J_per_m2": "The energy to part the interface into two relaxed slabs, with the film still strained.", "shortest_distance_across_A": "The shortest distance between an atom of the substrate and one of the film.", "contact_potential_eV": "The film's work function less the substrate's, on the bare faces that join."}, "search": ["the learned potential PET-MAD, with D3's dispersion, relaxed 32 placings of 2 pairs of endings, and has a work of separation of 2.29 J/m² for this one", "V₃B₄ ends, before relaxing and in one cell of its face, in V₂B₂, VB₂ at 1.1 Å, V₂B₂ at 2.1 Å", "SrHg ends, before relaxing and in one cell of its face, in SrHg, SrHg at 2.8 Å"], "other_endings": ["in the same DFT with V₃B₄ ending in VB₂, V₂B₂ at 1.1 Å, VB₂ at 2.1 Å, which ranks 0.37 J/m² behind: contact potential −1.72 eV and work of separation 1.79 J/m², with a bare work function of 4.62 eV for V₃B₄ and Hg–B nearest across (its joined cell's furthest atom, of Hg, moved 1.08 Å)"], "bonding": "shortest distance across 2.37 Å (Hg–B, the film's atom first); contacts within 1.17 times their covalent radii and 0.7 Å of both atoms' shortest: Hg–B 1.8 per nm² at 2.37–2.48 Å, Sr–B 12.6 per nm² at 2.70–3.16 Å, Hg–V 9.0 per nm² at 2.74–3.23 Å, Sr–V 8.1 per nm² at 2.92–3.62 Å", "structure": {"cell_A": [[-2.118, 6.574, 0.0], [-14.823, -6.574, 0.0], [0.0, 0.0, 36.0]], "symbols": "V B B V V B B V B B V V B B V B B V V B B V B B V V B B V B B V V B B V B B V V B B V B B V V B B V B B V V B B V B B V V B B V B B V V B B V B B V V B B V B B V V B B V B B V V B B V B B V V B B V B B V V B B V B B V V B B V B B V V B B V B B V V B B V B B V V B B V B B V V B B Sr Hg Sr Hg Sr Hg Sr Hg Sr Hg Sr Hg Sr Hg Sr Hg Sr Hg Sr Hg Sr Hg Sr Hg Sr Hg Sr Hg Sr Hg Sr Hg Sr Hg Sr Hg Sr Hg Sr Hg Sr Hg Sr Hg Sr Hg Sr Hg Sr Hg", "substrate_atoms": 140, "positions_from_the_learned_potential_A": [[-6.64, -0.0, 6.65], [-8.68, -0.83, 6.52], [-8.68, 0.83, 6.52], [-9.77, -4.13, 7.58], [-7.65, -2.44, 7.58], [-5.53, -1.82, 7.4], [-9.76, 1.82, 7.4], [-4.42, -0.0, 8.64], [-6.52, -0.87, 8.6], [-10.75, 0.87, 8.6], [-9.68, 2.47, 9.64], [-7.56, 4.1, 9.64], [-7.57, -1.8, 9.65], [-11.8, 1.8, 9.65], [-6.48, -0.0, 10.72], [-8.6, -0.86, 10.71], [-8.6, 0.86, 10.71], [-9.63, -4.11, 11.76], [-7.51, -2.47, 11.76], [-5.4, -1.8, 11.75], [-9.63, 1.8, 11.75], [-4.3, 0.0, 12.82], [-6.42, -0.86, 12.82], [-10.66, 0.85, 12.83], [-9.58, 2.48, 13.86], [-7.46, 4.11, 13.87], [-7.47, -1.78, 13.87], [-11.71, 1.77, 13.89], [-6.36, 0.0, 14.88], [-8.48, -0.86, 15.03], [-8.49, 0.84, 15.0], [-9.51, -4.08, 15.93], [-7.39, -2.49, 15.92], [-5.29, -1.85, 16.01], [-9.53, 1.85, 15.94], [-2.4, -0.0, 6.65], [-4.45, -0.83, 6.52], [-4.45, 0.83, 6.52], [-7.65, 2.45, 7.58], [-5.53, 4.13, 7.58], [-3.41, 4.75, 7.4], [-5.53, 1.82, 7.4], [-0.19, -0.0, 8.64], [-2.28, -0.87, 8.6], [-6.52, 0.87, 8.6], [-5.44, 2.47, 9.64], [-3.33, 4.1, 9.64], [-5.45, 4.78, 9.65], [-7.57, 1.8, 9.65], [-2.24, -0.0, 10.72], [-4.36, -0.86, 10.71], [-4.36, 0.86, 10.71], [-7.51, 2.47, 11.75], [-5.39, 4.11, 11.76], [-3.28, 4.78, 11.75], [-5.4, 1.8, 11.75], [-0.07, 0.01, 12.82], [-2.19, -0.85, 12.82], [-6.42, 0.86, 12.81], [-5.34, 2.48, 13.85], [-3.22, 4.11, 13.87], [-5.36, 4.81, 13.87], [-7.47, 1.77, 13.85], [-2.12, 0.01, 14.88], [-4.24, -0.84, 15.05], [-4.24, 0.88, 15.04], [-7.39, 2.48, 15.84], [-5.29, 4.07, 15.89], [-3.23, 4.79, 15.97], [-5.32, 1.86, 15.96], [-15.11, -0.0, 6.65], [-2.33, 5.75, 6.52], [-15.03, -5.75, 6.52], [-3.42, 2.45, 7.58], [-16.12, -2.44, 7.58], [-14.0, -1.82, 7.4], [-1.29, 1.82, 7.4], [-12.89, -0.0, 8.64], [-14.99, -0.87, 8.6], [-2.28, 0.87, 8.6], [-1.21, 2.47, 9.64], [-13.91, -2.47, 9.64], [-16.04, -1.8, 9.65], [-3.33, 1.8, 9.65], [-14.95, -0.0, 10.72], [-2.24, 5.71, 10.71], [-14.95, -5.71, 10.71], [-3.27, 2.47, 11.75], [-15.98, -2.47, 11.76], [-13.87, -1.8, 11.75], [-1.16, 1.8, 11.75], [-12.77, -0.01, 12.82], [-14.89, -0.86, 12.82], [-2.18, 0.86, 12.82], [-1.1, 2.48, 13.87], [-13.82, -2.48, 13.85], [-15.95, -1.77, 13.87], [-3.24, 1.78, 13.86], [-14.83, -0.01, 14.88], [-2.13, 5.74, 15.06], [-14.83, -5.7, 15.06], [-3.16, 2.57, 15.87], [-15.86, -2.48, 15.9], [-13.81, -1.85, 15.91], [-1.11, 1.83, 15.99], [-10.87, -0.0, 6.65], [-12.92, -0.83, 6.52], [-12.92, 0.83, 6.52], [-14.0, -4.13, 7.58], [-11.89, -2.44, 7.58], [-9.76, -1.82, 7.4], [-11.88, -4.75, 7.4], [-8.66, -0.0, 8.64], [-10.75, -0.87, 8.6], [-12.87, -5.7, 8.6], [-11.8, -4.1, 9.64], [-9.68, -2.47, 9.64], [-11.8, -1.8, 9.65], [-13.92, -4.78, 9.65], [-10.71, -0.0, 10.72], [-12.83, -0.86, 10.71], [-12.83, 0.86, 10.71], [-13.86, -4.1, 11.76], [-11.75, -2.47, 11.75], [-9.63, -1.8, 11.75], [-11.75, -4.78, 11.76], [-8.54, -0.0, 12.82], [-10.65, -0.86, 12.82], [-14.89, 0.86, 12.82], [-11.69, -4.11, 13.87], [-9.57, -2.49, 13.85], [-11.71, -1.79, 13.86], [-13.82, -4.79, 13.88], [-10.6, -0.02, 14.91], [-12.71, -0.87, 15.03], [-12.71, 0.84, 15.07], [-13.75, -4.04, 15.92], [-11.62, -2.53, 15.87], [-9.57, -1.87, 15.91], [-11.7, -4.79, 15.98], [-7.35, 3.12, 29.48], [-6.29, -0.17, 29.26], [-4.38, -0.82, 26.62], [-7.14, -2.79, 26.73], [-7.35, 3.12, 23.89], [-6.29, -0.17, 23.89], [-4.29, -0.88, 21.31], [-7.2, -2.73, 21.26], [-7.44, 3.36, 18.64], [-6.98, 0.15, 17.72], [-9.05, -2.14, 29.48], [-10.11, 1.14, 29.26], [-8.19, 0.49, 26.62], [-10.95, -1.48, 26.73], [-9.04, -2.14, 23.89], [-10.1, 1.15, 23.89], [-8.14, 0.55, 21.08], [-11.07, -1.43, 21.26], [-9.32, -1.85, 18.57], [-10.14, 1.53, 18.24], [-14.55, -6.08, 29.48], [-15.61, -2.8, 29.26], [-13.7, -3.45, 26.62], [-1.63, 1.15, 26.73], [-14.55, -6.08, 23.89], [-15.61, -2.8, 23.89], [-13.74, -3.45, 20.95], [-1.68, 1.13, 20.83], [-16.76, 0.04, 17.87], [-1.19, 3.05, 18.46], [-12.86, -0.83, 29.48], [-11.8, -4.12, 29.26], [-12.01, 1.81, 26.62], [-14.76, -0.16, 26.73], [-12.85, -0.82, 23.89], [-11.8, -4.11, 23.89], [-12.0, 1.83, 21.06], [-14.74, -0.1, 20.96], [-12.9, -0.33, 17.91], [-11.93, -3.89, 18.35], [-3.54, 1.8, 29.48], [-4.6, 5.09, 29.26], [-2.69, 4.43, 26.62], [-5.44, 2.47, 26.73], [-3.54, 1.81, 23.89], [-4.6, 5.09, 23.89], [-2.59, 4.42, 21.18], [-5.22, 2.37, 20.99], [-3.78, 0.28, 17.77], [-4.2, 3.99, 18.43]], "relaxed_positions_A": [[-6.64, -0.0, 6.65], [-8.68, -0.83, 6.52], [-8.68, 0.83, 6.52], [-9.77, -4.13, 7.58], [-7.65, -2.44, 7.58], [-5.53, -1.82, 7.4], [-9.76, 1.82, 7.4], [-4.42, -0.0, 8.64], [-6.52, -0.87, 8.6], [-10.75, 0.87, 8.6], [-9.68, 2.47, 9.64], [-7.56, 4.1, 9.64], [-7.57, -1.8, 9.65], [-11.8, 1.8, 9.65], [-6.48, -0.0, 10.72], [-8.6, -0.86, 10.71], [-8.6, 0.86, 10.71], [-9.63, -4.11, 11.76], [-7.51, -2.47, 11.76], [-5.39, -1.8, 11.76], [-9.64, 1.8, 11.76], [-4.3, 0.0, 12.84], [-6.43, -0.86, 12.83], [-10.66, 0.86, 12.84], [-9.59, 2.48, 13.87], [-7.46, 4.1, 13.87], [-7.48, -1.78, 13.88], [-11.71, 1.78, 13.9], [-6.37, 0.0, 14.89], [-8.5, -0.86, 15.05], [-8.49, 0.85, 15.03], [-9.52, -4.07, 15.96], [-7.4, -2.48, 15.93], [-5.3, -1.86, 16.02], [-9.53, 1.87, 15.98], [-2.4, -0.0, 6.65], [-4.45, -0.83, 6.52], [-4.45, 0.83, 6.52], [-7.65, 2.45, 7.58], [-5.53, 4.13, 7.58], [-3.41, 4.75, 7.4], [-5.53, 1.82, 7.4], [-0.19, -0.0, 8.64], [-2.28, -0.87, 8.6], [-6.52, 0.87, 8.6], [-5.44, 2.47, 9.64], [-3.33, 4.1, 9.64], [-5.45, 4.78, 9.65], [-7.57, 1.8, 9.65], [-2.24, -0.0, 10.72], [-4.36, -0.86, 10.71], [-4.36, 0.86, 10.71], [-7.51, 2.47, 11.75], [-5.39, 4.11, 11.76], [-3.28, 4.78, 11.76], [-5.4, 1.8, 11.75], [-0.07, 0.01, 12.84], [-2.19, -0.86, 12.83], [-6.42, 0.86, 12.82], [-5.34, 2.48, 13.85], [-3.22, 4.1, 13.87], [-5.36, 4.81, 13.88], [-7.48, 1.78, 13.85], [-2.13, 0.01, 14.91], [-4.26, -0.84, 15.08], [-4.25, 0.88, 15.07], [-7.4, 2.49, 15.85], [-5.29, 4.09, 15.92], [-3.24, 4.78, 15.97], [-5.33, 1.88, 15.97], [-15.11, -0.0, 6.65], [-2.33, 5.75, 6.52], [-15.03, -5.75, 6.52], [-3.42, 2.45, 7.58], [-16.12, -2.44, 7.58], [-14.0, -1.82, 7.4], [-1.29, 1.82, 7.4], [-12.89, -0.0, 8.64], [-14.99, -0.87, 8.6], [-2.28, 0.87, 8.6], [-1.21, 2.47, 9.64], [-13.91, -2.47, 9.64], [-16.04, -1.8, 9.65], [-3.33, 1.8, 9.65], [-14.95, -0.0, 10.72], [-2.24, 5.71, 10.71], [-14.95, -5.71, 10.71], [-3.27, 2.47, 11.76], [-15.98, -2.47, 11.76], [-13.87, -1.8, 11.76], [-1.16, 1.8, 11.76], [-12.77, -0.0, 12.84], [-14.9, -0.86, 12.83], [-2.19, 0.87, 12.83], [-1.1, 2.48, 13.87], [-13.81, -2.49, 13.85], [-15.95, -1.77, 13.88], [-3.24, 1.79, 13.88], [-14.84, -0.01, 14.91], [-2.13, 5.73, 15.07], [-14.84, -5.7, 15.09], [-3.17, 2.57, 15.9], [-15.87, -2.49, 15.93], [-13.83, -1.86, 15.92], [-1.12, 1.84, 16.01], [-10.87, -0.0, 6.65], [-12.92, -0.83, 6.52], [-12.92, 0.83, 6.52], [-14.0, -4.13, 7.58], [-11.89, -2.44, 7.58], [-9.76, -1.82, 7.4], [-11.88, -4.75, 7.4], [-8.66, -0.0, 8.64], [-10.75, -0.87, 8.6], [-12.87, -5.7, 8.6], [-11.8, -4.1, 9.64], [-9.68, -2.47, 9.64], [-11.8, -1.8, 9.65], [-13.92, -4.78, 9.65], [-10.71, -0.0, 10.72], [-12.83, -0.86, 10.71], [-12.83, 0.86, 10.71], [-13.86, -4.11, 11.76], [-11.74, -2.47, 11.75], [-9.63, -1.8, 11.76], [-11.75, -4.78, 11.76], [-8.54, -0.0, 12.83], [-10.66, -0.87, 12.84], [-14.9, 0.86, 12.84], [-11.7, -4.11, 13.88], [-9.57, -2.49, 13.86], [-11.71, -1.79, 13.87], [-13.83, -4.79, 13.9], [-10.61, -0.02, 14.93], [-12.72, -0.87, 15.05], [-12.72, 0.84, 15.1], [-13.77, -4.04, 15.97], [-11.63, -2.53, 15.9], [-9.58, -1.86, 15.95], [-11.71, -4.78, 16.0], [-7.34, 3.09, 29.5], [-6.28, -0.2, 29.28], [-4.37, -0.86, 26.64], [-7.12, -2.82, 26.74], [-7.33, 3.09, 23.9], [-6.28, -0.2, 23.9], [-4.3, -0.89, 21.37], [-7.17, -2.75, 21.31], [-7.47, 3.33, 18.65], [-7.13, 0.12, 17.69], [-9.03, -2.17, 29.5], [-10.09, 1.11, 29.28], [-8.18, 0.46, 26.64], [-10.93, -1.51, 26.74], [-9.03, -2.17, 23.9], [-10.09, 1.12, 23.9], [-8.13, 0.52, 21.1], [-11.06, -1.49, 21.34], [-9.37, -1.96, 18.68], [-10.16, 1.42, 18.22], [-14.54, -6.12, 29.5], [-15.6, -2.83, 29.28], [-13.69, -3.48, 26.64], [-1.62, 1.12, 26.74], [-14.53, -6.11, 23.9], [-15.59, -2.83, 23.9], [-13.73, -3.48, 20.93], [-1.65, 1.07, 20.87], [-16.82, -0.0, 17.94], [-1.2, 3.0, 18.44], [-12.84, -0.86, 29.5], [-11.79, -4.15, 29.28], [-11.99, 1.77, 26.64], [-14.74, -0.19, 26.74], [-12.84, -0.85, 23.9], [-11.78, -4.14, 23.9], [-11.98, 1.76, 21.09], [-14.74, -0.13, 21.02], [-12.93, -0.34, 17.97], [-11.98, -3.92, 18.31], [-3.53, 1.77, 29.5], [-4.59, 5.06, 29.28], [-2.67, 4.4, 26.64], [-5.43, 2.43, 26.74], [-3.52, 1.78, 23.9], [-4.58, 5.06, 23.9], [-2.61, 4.35, 21.19], [-5.3, 2.34, 21.06], [-3.91, 0.3, 17.88], [-4.17, 3.84, 18.41]], "largest_force_eV_per_A": 0.026}, "notes_on_the_results": {"warnings": ["The joined cell has rearranged, moving an atom of Sr in SrHg by 1.6 Å, and another search could end elsewhere."]}, "run_times": ["structure search with the learned potential PET-MAD and D3 (190 atoms): 348 s on 16 vCPUs (AMD EPYC).", "r²SCAN+rVV10 relaxation of a slab in our DFT code, 5 runs (50 to 190 atoms): 62 to 407 s each on 16 vCPUs (AMD EPYC, Intel Xeon).", "r²SCAN+rVV10 single point of a slab in our DFT code, 5 runs (50 to 190 atoms): 72 to 522 s each on 16 vCPUs (AMD EPYC, Intel Xeon)."]}